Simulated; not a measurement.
{"formula": "Rb4H2S", "space_group": "I4_1/amd", "property": "spin–orbit splittings at the band edges", "method": {"name": "r²SCAN with spin–orbit coupling", "program": "dft", "known_error": "In our tests on 11 semiconductors with no atom heavier than tellurium, r²SCAN's split-off energies were typically 5% under the measured ones (in Carrier and Wei, arXiv:cond-mat/0403409), while its gaps are usually too narrow, and its spin splittings have had only one test against measurement (Sakano et al., arXiv:1205.3005)."}, "notes": ["The bands, and so the gap, were made self-consistent with spin–orbit coupling, with no atom moved.", "The crystal has an inversion, which with time reversal keeps every level twofold, so no band's spins are split.", "Coordinates of k are in the reciprocal axes of the conventional cell.", "The remaining notes are on the crystal's structure and ground state.", "The gap in r²SCAN+rVV10 is typically 20 to 30% too narrow, by our tests."], "structure": {"origin_choice": 2, "cell": {"a": 9.765, "c": 9.397}, "sites": [["Rb", "16h", 0, 0.0711, 0.6942], ["H", "8c", 0, 0, 0], ["S", "4b", 0, 0.25, 0.375]], "relaxed_in": "r²SCAN+rVV10", "starting_structure": "a calculated one from the Alexandria database"}, "values": {"r²SCAN_gap_without_the_coupling_eV": 3.36, "r²SCAN_gap_with_the_coupling_eV": 3.36, "valence_top_at": "Γ", "conduction_bottom_at": "zone-boundary point k = (0.5, 0, 0.5)", "valence_spin_splitting_meV": 0, "valence_spin_splitting_coefficient_α_eV_Å": 0, "conduction_spin_splitting_meV": 0, "conduction_spin_splitting_coefficient_α_eV_Å": 0}, "ground_state": {"method": "r²SCAN+rVV10", "program": "dft", "energy_above_hull_meV_per_atom": 34, "magnetic_order": "none"}, "notes_on_the_results": {"notes": ["Without the coupling, neither edge is a threefold level that lies clear of the other bands, so no split-off energy is given."]}, "run_times": {"this_property": ["r²SCAN single point, 2 runs (14 atoms): 10 s (3×3×3 k-mesh) and 20 s (5×5×5 k-mesh) on 4 vCPUs (Intel Xeon).", "r²SCAN single point with band energies, 2 runs (14 atoms, 3×3×3 k-mesh, bands at 38 k-points): 3 to 11 s each on 16 vCPUs.", "r²SCAN+SOC single point with band energies (14 atoms, 3×3×3 k-mesh, with a search for the band edges over many further k-points): 4 s on 16 vCPUs (AMD EPYC).", "Together these used 6.8 vCPU-minutes."]}}